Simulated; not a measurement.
{"formula": "TeI", "space_group": "C2/m", "property": "lattice thermal conductivity", "of": {"temperature_K": 600}, "method": {"name": "the phonons' Boltzmann equation with three-phonon, four-phonon and isotope scattering, and wave-like tunnelling between branches, on forces from r²SCAN+rVV10", "program": "The DFT code, phono3py 4.13 and FourPhonon 1.3, with our own scripts for the force constants", "known_error": "In our test of r²SCAN+rVV10 near 300 K on 14 crystals of layers or chains, and none of molecules, it was typically a factor of 1.4 from the measured value, and mostly too high."}, "notes": ["The conductivity is a mean over directions, for the perfect lattice as it is at 0 K, whether or not that survives to this temperature.", "The force constants were fitted to the forces in 178 randomly displaced supercells, with Born charges found by perturbation theory with r²SCAN.", "The strongest bonds set the cubic forces' share, which says little of a loosely held atom.", "The carriers' medians are weighted by the heat that each mode carries, and that of the free path needn't be the product of the other two. These medians follow whichever modes still carry the heat, so more scattering can raise them.", "Branches are counted from the lowest at each wavevector.", "The phonons' mesh has 1,330 wavevectors, and a listed mode's share of the heat is that of all its equivalent wavevectors together. The modes nearest Γ also stand for the longer waves that the mesh misses, so their shares, and those of the lowest frequencies, depend on the mesh. The four-phonon rates are sampled at random, so the lifetime and share of a mode that is scattered mostly that way can be far off.", "Tunnelling between branches is in the conductivity, and is left out of the shares of the heat and of the medians.", "An element's sites are numbered in the order in which the structure lists them.", "Wavevectors q are in the reciprocal axes of the conventional cell.", "The values leave out spin–orbit coupling.", "The remaining notes are on the crystal's structure and ground state.", "With spin–orbit coupling a gap in r²SCAN+rVV10 is usually too narrow, so it needn't be nearer the real one than the gap without."], "caution": "Some of these results are doubtful; see the notes after them.", "structure": {"cell": {"a": 15.622, "b": 4.199, "c": 12.144, "beta": 128.93}, "sites": [["Te", "4i", 0.0813, 0, 0.3433], ["Te", "4i", 0.302, 0, 0.6833], ["I", "4i", 0.1049, 0, 0.9403], ["I", "4i", 0.3431, 0, 0.3122]], "relaxed_in": "r²SCAN+rVV10", "starting_structure": "a measured one from the Crystallography Open Database"}, "values": {"conductivity_W_per_m_K": 0.47, "conductivity_by_axis_W_per_m_K": {"a": null, "b": 0.9, "c": null}, "principal_conductivities_W_per_m_K": [null, null, 0.9], "isotopically_pure_conductivity_W_per_m_K": 0.48, "conductivity_in_100_nm_grains_W_per_m_K": 0.44, "frequency_below_which_heat_is_carried_in_100_nm_grains_cm-1": {"50%": 34, "90%": 127}, "percent_of_heat_by_the_lowest_three_branches_in_100_nm_grains": 51, "lattice_thermal_diffusivity_mm2_per_s": 0.45, "isochoric_heat_capacity_MJ_per_m3_K": 1.06, "heat_carriers": {"median_free_path_nm": 3.3, "median_speed_km_per_s": 1.2, "median_lifetime_ps": 3.2, "percent_of_heat_capacity_that_carries_half_the_heat": 4.7}, "frequency_below_which_heat_is_carried_cm-1": {"50%": 31, "90%": 127}, "percent_of_heat_by_frequency_cm-1": {"0 to 20": 32, "20 to 40": 29, "40 to 60": 12, "60 to 80": 8, "80 to 100": 4, "100 to 120": 2, "120 to 140": 8, "140 to 160": 4, "over 160": 1}, "percent_of_heat_by_branch": {"1": 19, "2": 20, "3": 16, "4": 5, "5": 4, "6": 2, "7 to 24": 34}, "modes_that_carry_the_most_heat": [{"branch": 3, "at": "q = (0, 1/19, 0)", "equivalent_wavevectors": 2, "frequency_cm-1": 11, "speed_km_per_s": 2.6, "lifetime_ps": 21, "percent_of_heat": 1.3}, {"branch": 3, "at": "q = (1/5, 1/19, 0)", "equivalent_wavevectors": 4, "frequency_cm-1": 15, "speed_km_per_s": 2.1, "lifetime_ps": 13, "percent_of_heat": 1.0}, {"branch": 3, "at": "q = (0, 1/19, 1/7)", "equivalent_wavevectors": 4, "frequency_cm-1": 14, "speed_km_per_s": 2.1, "lifetime_ps": 13, "percent_of_heat": 1.0}, {"branch": 3, "at": "q = (1/5, 1/19, −1/7)", "equivalent_wavevectors": 4, "frequency_cm-1": 15, "speed_km_per_s": 2.4, "lifetime_ps": 9.7, "percent_of_heat": 0.9}, {"branch": 3, "at": "q = (0, 0, 1/7)", "equivalent_wavevectors": 2, "frequency_cm-1": 13, "speed_km_per_s": 2.7, "lifetime_ps": 11, "percent_of_heat": 0.8}, {"branch": 3, "at": "q = (1/5, 0, 0)", "equivalent_wavevectors": 2, "frequency_cm-1": 14, "speed_km_per_s": 2.6, "lifetime_ps": 12, "percent_of_heat": 0.8}, {"branch": 2, "at": "q = (0, 0, 1/7)", "equivalent_wavevectors": 2, "frequency_cm-1": 6, "speed_km_per_s": 1.4, "lifetime_ps": 36, "percent_of_heat": 0.7}, {"branch": 3, "at": "q = (1/5, 0, −1/7)", "equivalent_wavevectors": 2, "frequency_cm-1": 9, "speed_km_per_s": 2.0, "lifetime_ps": 18, "percent_of_heat": 0.7}], "heat_capacity_weighted_anharmonic_linewidth_percent_of_frequency": 7.5, "that_linewidth_without_four_phonon_scattering_percent": 5.0, "cubic_forces_at_classical_thermal_displacements_percent_of_harmonic": 29, "four_phonon_percent_of_heat_carrying_phonons_scattering": 23, "tunnelling_percent_of_conductivity": 19}, "ground_state": {"method": "r²SCAN+rVV10", "program": "dft", "energy_above_hull_meV_per_atom": 0, "magnetic_order": "none"}, "notes_on_the_results": {"notes": ["The direction of the lowest principal value lies 19° from c.", "The lowest value by direction isn't settled, since much of it is tunnelling between modes, which this method overestimates across weakly bound layers or chains. So only the highest counts as a value. The middle principal value, 0.32, may be too high, since 30% of it is tunnelling between modes, which this method overestimates across weakly bound chains or molecules.", "The conductivity would be 32% higher without four-phonon scattering, and 2% lower in the relaxation-time approximation.", "Our own correction for the longest sound waves, which phono3py's mesh samples poorly, gives 5% of the conductivity.", "The grains' walls are taken to scatter every phonon. The conductivity in grains includes 0.09 W/(m K) of tunnelling, which was calculated again with the walls' scattering added to the modes' widths.", "Tunnelling isn't calculated again for the mean values without four-phonon scattering and with one isotope of each element, but is held at 0.09 W/(m K).", "By the fitted force constants, the lowest optical mode at Γ is 31 cm⁻¹, moving the atoms mostly along b, with 79% of its kinetic energy on I (65% on I1 and 14% on I2) and 21% on Te (13% on Te1); and the lowest mode of the waves that double the cell, at q = (0, 0, 1/2), is 11 cm⁻¹, moving the atoms mostly along b, with 58% of its kinetic energy on Te (29% on Te2 and 29% on Te1) and 42% on I (31% on I2 and 11% on I1). Under 40 cm⁻¹ the fit can be off by tens of cm⁻¹, and can hide a weak instability. A mode can be low because its atoms are heavy, so these shares needn't show which atom is held most loosely.", "At 600 K its phonons are strongly damped. Heat then also shifts their frequencies, which is left out, and can change the value by a third or more.", "A separate calculation of its harmonic spectrum, by frozen waves, found no imaginary mode at its own wavevectors.", "The remaining notes are on the crystal's structure and ground state.", "At its size, the gap in r²SCAN+rVV10 is typically 20 to 40% too narrow, by our tests, and can be under half the real one."]}, "run_times": {"this_property": ["Drawing of randomly displaced supercells: 1 s on 4 vCPUs (AMD EPYC).", "r²SCAN+rVV10 single point, 180 runs: from 8 s (40 atoms, 4 k-points) to 49 s (40 atoms, 24 k-points) on 16 vCPUs (AMD EPYC), summing to 69 min.", "r²SCAN+rVV10 single point, 2 runs (24 atoms, 2×2×2 k-mesh): 20 to 23 s each on 4 vCPUs (AMD EPYC).", "r²SCAN DFPT permittivity and Born charges with their ground state (8 atoms, 81 k-points, 192-point k-mesh for the density and further k-points of its own for the field's response): 6.3 min on 4 vCPUs (Intel Xeon 6975P-C).", "phono3py and FourPhonon, phonon Boltzmann transport with three-phonon scattering and randomly sampled four-phonon processes, after a fit of force constants to given forces (8 atoms, 1,330 three-phonon q-points): 4.6 min on 16 vCPUs (AMD EPYC).", "Together these used 20 vCPU-hours."]}}